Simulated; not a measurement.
{"formula": "Ba2CaGa2As4", "space_group": "C2/m", "property": "orbital make-up of the electronic states", "method": {"name": "r²SCAN+rVV10, with Löwdin's projections of the states", "program": "our DFT code", "known_error": "In our tests on 61 crystals, our DFT code and VASP agreed within 0.05 eV on a centre and 1 point on a share nine times in ten, but another choice of orbitals often changes a share by 10 to 60% of itself, and typically moves a centre by 0.1 eV, or by 0.3 for an early metal's d and 0.7 for a metal's p."}, "notes": ["Our DFT code projects the states on free atoms' orbitals, made orthogonal by Löwdin's method, and our own script averages over energy, so counts and shares are approximate.", "A shell's centre is the mean energy of the middle 80% of its filled states, over all its element's atoms, and its marks are the means around their 10% and 90% points. Its count includes its share of the bonds, so a formally empty shell has one too.", "Energies are from the valence-band top, and states are counted down to −17 eV. A shell may have gaps between its marks, so its centre is a mean and needn't be a level. Weight in a distant band can pull a mark far out, and the centre too.", "The shares of the highest filled and the lowest empty state are means over any states that are degenerate with them. Those within 0.3 eV can differ, since a flatter band nearby can outweigh that state.", "The rest of the states lies in shells that aren't named, such as most elements' outer s, or in no orbital, as between the atoms. Most metals' empty p shells aren't projected on, so their neighbours' counts and shares take in part of that weight.", "The empty d shells of Ba and Ca are projected on for the shares, and not for the counts.", "The d shells of Ba and Ca are wide enough to take in part of the neighbours' states, so their weight in the filled states can be too high.", "These states are calculated without spin–orbit coupling, which would split Ba 5p."], "caution": "The crystal's structure or ground state is in some doubt; see the notes after the results.", "structure": {"cell": {"a": 15.885, "b": 4.15, "c": 7.72, "beta": 109.42}, "sites": [["Ba", "4i", 0.1259, 0, 0.5521], ["Ca", "2a", 0, 0, 0], ["Ga", "4i", 0.3338, 0, 0.023], ["As", "4i", 0.2106, 0, 0.1816], ["As", "4i", 0.4784, 0, 0.255]], "relaxed_in": "r²SCAN+rVV10", "starting_structure": "a calculated one from the Alexandria database"}, "values": {"filled_shells": {"Ba 5p": {"electrons_per_atom": 6.0, "centre_eV": -13.71, "lower_mark_eV": -14.1, "upper_mark_eV": -12.9}, "Ga 4s": {"electrons_per_atom": 1.1, "centre_eV": -7.17, "lower_mark_eV": -11.8, "upper_mark_eV": -4.7}, "Ga 4p": {"electrons_per_atom": 1.9, "centre_eV": null, "lower_mark_eV": null, "upper_mark_eV": -1.9}, "As 4s": {"electrons_per_atom": 1.7, "centre_eV": -10.24, "lower_mark_eV": -12.2, "upper_mark_eV": -6.1}, "As 4p": {"electrons_per_atom": 4.3, "centre_eV": -2.2, "lower_mark_eV": -5.2, "upper_mark_eV": -0.7}}, "shares_within_0.3_eV_of_the_valence_band_top_percent": {"As 4p": 78, "Ba 5d": 12, "Ca 3d": 3, "Ga 4s": 2, "Ga 4p": 1, "As 4s": 1, "the rest": 4}, "shares_within_0.3_eV_of_the_conduction_band_bottom_percent": {"Ga 4s": 31, "As 4p": 20, "Ga 4p": 20, "Ba 5d": 13, "As 4s": 5, "Ca 3d": 3, "the rest": 8}, "shares_of_the_highest_filled_state_percent": {"As 4p": 82, "Ba 5d": 10, "Ga 4p": 3, "Ga 4s": 1, "the rest": 3}, "shares_of_the_lowest_empty_state_percent": {"Ga 4s": 38, "Ga 4p": 17, "As 4p": 16, "Ba 5d": 12, "As 4s": 6, "Ca 3d": 1, "the rest": 11}}, "ground_state": {"method": "r²SCAN+rVV10", "program": "our DFT code", "energy_above_hull_meV_per_atom": 6, "magnetic_order": "none"}, "notes_on_the_results": {"notes": ["Part of Ga 4p lies far down, among the s bands, which pull its lower mark down to −11.4 eV, and can pull its centre too, which comes out at −5.11 eV, so neither is given as a value.", "The highest energy at which Ba 5p holds most of the states is −13.37 eV, and the next band begins 0.95 eV above that.", "The remaining notes are on the crystal's structure and ground state.", "In r²SCAN+rVV10, a gap as narrow as this crystal's is often half the real one, or less."]}, "run_times": {"this_property": ["Our DFT code, r²SCAN+rVV10 single point with density of states, 2 runs (9 atoms, 256 k-points, 1,568-point k-mesh for the density of states): 44 s each on 16 vCPUs (AMD EPYC).", "Of these, the runs added for the analysis of the shells (methods run: r²SCAN+rVV10) used 12 vCPU-minutes.", "Of these, the runs added for the analysis of the band edges (methods run: r²SCAN+rVV10) used 12 vCPU-minutes.", "A calculation may also rest on runs that weren't added for it."]}}